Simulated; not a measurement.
{"formula": "ZrO2", "space_group": "P2_1/c", "property": "point defect", "of": {"defect": "interstitial Li"}, "method": {"name": "r²SCAN supercell at one k-point, searched from several starting structures in PBEsol, corrected for its size, and set against HSE06's band edges", "program": "VASP 6.6.1, with our DFT code for the band edges and the permittivity, and pydefect 0.10.1 for the correction"}, "notes": ["Charges from +1 to −1 were calculated, in a supercell of 72 atoms whose images lie 9.6 Å apart. There, at one mean-value k-point, away from Γ, VASP relaxed nine defect structures with PBEsol, and then, with r²SCAN, the best at each charge that the defect held. A relaxation stops, often at its first step in the second functional, once it is predicted to gain under 4 meV more in the first or 8 meV in the second, and that gain is counted. One that runs out of steps may have up to 50 meV left. The size correction (after Kumagai and Oba) uses a static permittivity of 17 to 23 by axis.", "Only its likeliest places were calculated, so a lower one may have been missed. Only the nearest neighbours are listed, so longer bonds may be left out. HSE06 often makes so wide a gap too narrow, by a few tenths of an eV or, in the widest, by over 2 eV, so levels may lie further from one edge or both than is given, and one just inside the true gap may be missed. The edges' error also passes into the formation energies of charged states, and of those with a shallow or localised carrier.", "The remaining notes are on the crystal's structure and ground state.", "The gap in r²SCAN is typically 20 to 30% too narrow, by our tests."], "caution": "Some of these results are doubtful; see the notes after them.", "structure": {"cell": {"a": 5.154, "b": 5.226, "c": 5.331, "beta": 99.41}, "sites": [["Zr", "4e", 0.2239, 0.0421, 0.2903], ["O", "4e", 0.0503, 0.7573, 0.0222], ["O", "4e", 0.4311, 0.1671, 0.6554]], "relaxed_in": "r²SCAN", "starting_structure": "a calculated one from the Open Quantum Materials Database"}, "values": {"host_band_gap_eV": 5.21, "stable_charges": [1, 0], "further_charges_may_be_stable": true, "transition_levels": [{"charges": "+1/0", "above_valence_band_eV": null, "below_conduction_band_eV": null}], "formation_energy_with_fermi_level_at_valence_band_top_eV": {"+1": -3.27, "0": null}, "formation_energy_with_fermi_level_in_mid_gap_eV": -0.67, "growth_for_these_energies": {"favours_the_defect": "most", "chemical_potentials_from_elements_at_0_K_eV": {"Li": -0.55}, "in_equilibrium_with": ["solid ZrO (structure by analogy)", "solid Li₂ZrO₃ from the Materials Project"]}, "unpaired_electrons": {"+1": 0, "0": 1}}, "ground_state": {"method": "r²SCAN", "program": "our DFT code", "energy_above_hull_meV_per_atom": 0, "magnetic_order": "none"}, "notes_on_the_results": {"notes": ["Aligned by the mean electrostatic potential, HSE06's valence-band top lies 0.70 eV below r²SCAN's, and its conduction-band bottom 0.36 eV above r²SCAN's, whose gap is 4.15 eV with the supercell's settings. Unless it is said below, a deep level stays put while those edges move, so its depth changes by that edge's shift.", "It isn't known whether the defect can turn negative.", "At a charge of +1, it has 4 O at 1.80 to 2.14 Å. At a charge of 0 the defect has the localised electron. It is shared by two Zr, which close from 3.51 to 3.37 Å and hold 36% and 22% of its orbital.", "From its element at 0 K, whatever else that would form, it costs 0.55 eV less.", "The following capture's numbers are only for information, and aren't settled, since the energy of one of its two charges isn't. At a charge of 0 the defect can capture a hole from the valence-band top, which frees 4.80 eV. The atoms then move, by 1.6 amu^½ Å in mass-weighted distance, and give 0.75 eV to phonons, so the emission peaks at 4.05 eV. Of that relaxation, 0.31 eV is the correction for the cell's size, mostly for the ions' polarisation beyond it. The motion and its forces are only those within the cell. By the forces that set off that motion, the phonons' mean energy is 70 meV, and so the Huang–Rhys factor is 11. That makes the band 0.54 eV wide at half its height in the cold, and 0.58 eV at 300 K. The two states' parabolas cross 5.4 eV up, which is the classical barrier to capture without light. Any error in HSE06's gap passes into these energies.", "At a charge of 0 the electron is loosely trapped. In our tests such ones came out up to 1.1 eV deeper than in HSE06, so that charge's energy and levels aren't settled.", "These numbers aren't settled, and are only for information. With the Fermi level at the valence-band top, the formation energy came out at 1.53 eV at a charge of 0. A localised carrier's energy is from an orbital of the distorted cell without it, and moves with its band edge from r²SCAN to HSE06. Counted from the valence-band top, the runs put the level (+1/0) at 4.80 eV.", "O₂ is taken as no richer than at 1000 K and 1 bar, and all else is at 0 K. With the Fermi level less than 3.27 eV above the valence-band top its energy is below zero, so it would form until it had pushed the Fermi level back.", "The remaining notes are on the crystal's structure and ground state.", "The crystal's relaxation moved far from the starting structure."], "on_the_method": {"known_error": "This sort of defect wasn't checked systematically, but donors' levels deeper than 0.1 eV were 0.4 eV from measured ones on average, and anion vacancies' 0.6 eV; formation energies were 0.5 eV off for Schottky and Frenkel pairs, nearly all in halides, and a like calculation of neutral oxygen vacancies was 0.8 eV off."}}, "run_times": {"this_property": ["Our DFT code, r²SCAN single point (12 atoms, 72 k-points): 22 s on 4 vCPUs (Intel Xeon).", "Our DFT code, HSE06 single point with band energies (12 atoms, 40 k-points, bands at 3 k-points): 31 s on 16 vCPUs (AMD EPYC).", "Our DFT code, r²SCAN single point with band energies (12 atoms, 126 k-points, bands at 4 k-points): 12 s on 4 vCPUs (Intel Xeon).", "Our DFT code, r²SCAN DFPT Γ-point phonons, permittivity and Born charges with their ground state (12 atoms, 72 k-points, further k-points of its own for the field's response): 23 s on 16 vCPUs (AMD EPYC).", "pydefect, finite-size charge corrections, 17 runs: 2 to 5 s each on 4 vCPUs (AMD EPYC), summing to 50 s.", "Its runs, timed or not, include those on the perfect crystal, and any on an element, but not those behind its hull of competing phases."]}}